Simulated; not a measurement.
{"formula": "(H3O)Cl·5H2O", "space_group": "Pbcm", "property": "band gap", "method": {"name": "HSE06, without phonons or spin–orbit coupling, but for the values that name the coupling", "program": "dft", "known_error": "In our tests on crystals of molecules or rare-gas atoms, HSE06's gap was 2 to 4.6 eV narrower than our G₀W₀'s and 3.8 narrower than one measured band gap, though 0.3 above one edge of absorption."}, "notes": ["Coordinates of k are in the reciprocal axes of the conventional cell."], "structure": {"cell": {"a": 6.017, "b": 6.244, "c": 18.013}, "sites": [["O", "4d", 0.0779, 0.0684, 0.25], ["O", "4d", 0.4087, 0.3185, 0.25], ["O", "8e", 0.136, 0.6314, 0.6143], ["O", "8e", 0.4148, 0.5321, 0.1319], ["H", "4d", 0.2741, 0.2153, 0.25], ["H", "8e", 0.0161, 0.6707, 0.5802], ["H", "8e", 0.0845, 0.5241, 0.7062], ["H", "8e", 0.2176, 0.5203, 0.5878], ["H", "8e", 0.312, 0.6547, 0.1281], ["H", "8e", 0.3803, 0.0577, 0.5891], ["H", "8e", 0.4044, 0.0881, 0.7025], ["Cl", "4c", 0.2421, 0.25, 0]], "relaxed_in": "r²SCAN+rVV10", "starting_structure": "a calculated one from the Materials Project"}, "values": {"band_gap_eV": 6.78, "gap_type": "indirect", "valence_top_at": "zone-boundary point k = (0.5, 0.5, 0)", "conduction_bottom_at": "Γ", "least_direct_gap_eV": 6.83, "least_direct_gap_at": "Γ", "band_gap_with_spin_orbit_eV": 6.77}, "ground_state": {"method": "r²SCAN+rVV10", "program": "dft", "energy_above_hull_meV_per_atom": 2, "band_gap_eV": 5.76, "magnetic_order": "none"}, "notes_on_the_results": {"notes": ["The gap with spin–orbit coupling is HSE06's, less the 0.01 eV that the coupling takes from the gap in r²SCAN on this structure."]}, "run_times": {"this_property": ["HSE06 single point with band energies (80 atoms, 9 k-points, bands at 8 k-points): 40 s on 16 vCPUs (Intel Xeon).", "r²SCAN single point, 2 runs (80 atoms): 11 s (18 k-points) and 12 s (60 k-points) on 16 vCPUs (Intel Xeon).", "r²SCAN single point with band energies, 3 runs (80 atoms, 18 k-points): from 10 s (bands at 14 k-points) to 26 s (bands at 48 k-points) on 16 vCPUs (Intel Xeon), summing to 49 s.", "r²SCAN+SOC single point with band energies (80 atoms, 18 k-points, with a search for the band edges over many further k-points): 30 s on 16 vCPUs (Intel Xeon).", "Together these used 38 vCPU-minutes.", "Of these, the runs added for a study of the band edges with spin–orbit coupling (methods run: r²SCAN, r²SCAN+SOC) used 27 vCPU-minutes.", "A calculation may also rest on runs that weren't added for it."]}}